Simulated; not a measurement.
{"formula": "Ba3SiO5", "space_group": "I4/mcm", "property": "point defect", "of": {"defect": "P on Si's site"}, "method": {"name": "r²SCAN supercell at one k-point, searched from several starting structures in PBEsol, corrected for its size, and set against HSE06's band edges", "program": "VASP 6.6.1, with our DFT code for the band edges and the permittivity, and pydefect 0.10.1 for the correction", "known_error": "Twenty donors' levels were 0.15 eV from measured ones on average, but the seven deeper than 0.1 eV were 0.4 off and the worst 1.4; formation energies were 0.5 eV off for Schottky and Frenkel pairs, nearly all in halides, and a like calculation of neutral oxygen vacancies was 0.8 eV off."}, "notes": ["Charges from +1 to −1 were calculated, in a supercell of 72 atoms whose images lie 10.3 Å apart. There, at one mean-value k-point, away from Γ, VASP relaxed eight defect structures with PBEsol, and then, with r²SCAN, the best at each charge that the defect held. A relaxation stops, often at its first step in the second functional, once it is predicted to gain under 4 meV more in the first or 8 meV in the second, and that gain is counted. One that runs out of steps may have up to 50 meV left. The size correction (after Kumagai and Oba) uses a static permittivity of 20 to 28 by axis.", "The remaining notes are on the crystal's structure and ground state.", "The gap in r²SCAN is typically 20 to 30% too narrow, by our tests."], "caution": "Some of these results are doubtful; see the notes after them.", "values": {"host_band_gap_eV": 5.01, "stable_charges": [1], "further_charges_may_be_stable": true, "transition_levels": [], "formation_energy_with_fermi_level_at_valence_band_top_eV": {"+1": -2.99}, "formation_energy_with_fermi_level_in_mid_gap_eV": -0.49, "growth_for_these_energies": {"favours_the_defect": "most", "chemical_potentials_from_elements_at_0_K_eV": {"P": -1.38, "Si": -3.19}, "in_equilibrium_with": ["solid BaO from the Materials Project", "solid Ba₄P₂O from the Materials Project", "solid Ba₃(PO₄)₂ from the Materials Project"]}}, "structure": {"cell": {"a": 7.299, "c": 11.273}, "sites": [["Ba", "4a", 0, 0, 0.25], ["Ba", "8h", 0.1824, 0.6824, 0], ["Si", "4b", 0, 0.5, 0.25], ["O", "4c", 0, 0, 0], ["O", "16l", 0.1272, 0.6272, 0.3373]], "relaxed_in": "r²SCAN", "starting_structure": "a measured one from the Crystallography Open Database"}, "ground_state": {"method": "r²SCAN", "program": "our DFT code", "energy_above_hull_meV_per_atom": 0, "magnetic_order": "none"}, "notes_on_the_results": {"notes": ["Aligned by the mean electrostatic potential, HSE06's valence-band top lies 0.76 eV below r²SCAN's, and its conduction-band bottom 0.37 eV above r²SCAN's, whose gap is 3.89 eV with the supercell's settings. Unless it is said below, a deep level stays put while those edges move, so its depth changes by that edge's shift.", "At a charge of +1, it has 4 O at 1.55 Å, where Si had 4 O at 1.64 Å. At a charge of −1, it has 3 O at 1.63 Å, where Si had 4 O at 1.64 Å, and lies 0.4 Å off the site, and 2 O atoms have moved 0.6 to 0.8 Å off their sites.", "The following capture's numbers are only for information, and aren't settled, since the energy of one of its two charges isn't. At a charge of 0 the defect can capture a hole from the valence-band top, which frees 4.53 eV. The atoms then move, by 2.4 amu^½ Å in mass-weighted distance, and give 0.75 eV to phonons, so the emission peaks at 3.78 eV. Of that relaxation, 0.39 eV is the correction for the cell's size, mostly for the ions' polarisation beyond it. The motion and its forces are only those within the cell. By the forces that set off that motion, the phonons' mean energy is 52 meV, and so the Huang–Rhys factor is 15. That makes the band 0.46 eV wide at half its height in the cold, and 0.53 eV at 300 K. The two states' parabolas cross 4.7 eV up, which is the classical barrier to capture without light. Any error in HSE06's gap passes into these energies. This capture is at the level (+1/0), 4.53 eV above the valence-band top and 0.48 eV below the conduction-band bottom. That isn't among the levels above, since the state at a charge of 0 misses being stable by 0.02 eV where it comes nearest. In that state the electron traps itself. 29% of its orbital is on one Ba, with 40% in all on three more Ba nearby. The first Ba's 8 bonds to O, of 2.66 to 2.98 Å, lengthen by between 0.01 and 0.09 Å.", "At a charge of −1, but for the move of the conduction-band bottom to HSE06's, electrons are bound hardly more deeply than in the perfect crystal, if at all, and may lie on the host. So that charge isn't counted. Whether a charge more negative than +1 is stable isn't known, since that turns on an energy that this method can't give.", "These numbers aren't settled, and are only for information. With the Fermi level at the valence-band top, the formation energy came out at 1.54 eV at a charge of 0 and 6.03 eV at −1. Counted from the valence-band top, the runs put the level (+1/−1) at 4.51 eV.", "O₂ is taken as no richer than at 1000 K and 1 bar, and all else is at 0 K. With the Fermi level less than 2.99 eV above the valence-band top its energy is below zero, so it would form until it had pushed the Fermi level back.", "Only the nearest neighbours are listed, so longer bonds may be left out. HSE06 often makes so wide a gap too narrow, by a few tenths of an eV or, in the widest, by over 2 eV, so levels may lie further from one edge or both than is given, and one just inside the true gap may be missed. The edges' error also passes into the formation energies of charged states, and of those with a shallow or localised carrier."]}, "run_times": {"this_property": ["Our DFT code, r²SCAN single point (18 atoms, 32 k-points): 8 s on 4 vCPUs (AMD EPYC).", "Our DFT code, HSE06 single point with band energies (18 atoms, 16 k-points, bands at 1 k-point): 31 s on 16 vCPUs (AMD EPYC).", "Our DFT code, r²SCAN single point with band energies (18 atoms, 75 k-points, bands at 4 k-points): 6 s on 4 vCPUs (AMD EPYC).", "Our DFT code, r²SCAN DFPT Γ-point phonons, permittivity and Born charges with their ground state (18 atoms, 32 k-points, 32-point k-mesh for the density and further k-points of its own for the field's response): 26 s on 16 vCPUs (AMD EPYC).", "pydefect, finite-size charge corrections, 12 runs: 2 to 4 s each on 4 vCPUs (Intel Xeon), summing to 30 s.", "Its runs, timed or not, include those on the perfect crystal, and any on an element, but not those behind its hull of competing phases."]}}